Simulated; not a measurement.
{"fragment": "SiH4", "formula": "SiH4", "covered_by": "Ni*, 24 in the cell, or 22.9 a nm²", "face": "δ-Ni₂Si(100)", "about": "Part of a network of reactions for the thermal atomic layer deposition of Ni2Si on itself. The slab was cut from the crystal at rev-vdW-DF2's lattice (a = 5.016, b = 3.715, c = 7.040 Å), and is 6.9 Å thick, with its lowest 44% of atoms held and Ni outermost. In rev-vdW-DF2 it had the lowest surface energy, by only 1 to 3%, of 57 endings of 9 low-index faces that aren't polar, each in its smallest cell, at chemical potentials midway between those of the film's equilibria with its two neighbouring solids. In rev-vdW-DF2's tests of this slab with Cl, CO and an adatom, a finer k-mesh than the energies' moved an energy of adsorption by up to 0.007 eV (0.5%), a wider cell (where the site was the same) by 0.009 eV (0.7%), and more held layers by 0.07 eV (5.0%), where the percentages are of those energies' mean size. The film is taken to be this form of the crystal, though it may grow in another, or be amorphous.", "method": "Plane-wave PAW DFT in our DFT code. rev-vdW-DF2 made the structures and vibrations, from starts that learned potentials proposed, and r²SCAN+rVV10, optB88-vdW and RPBE are single points on those structures. optB88-vdW is close kin to rev-vdW-DF2, so their agreement shows little. RPBE has no dispersion, so it binds large fragments too weakly, to the slab and to each other. A star marks what is adsorbed. Energies are electronic, with no zero-point energy unless they say so. PET-MAD ran with D3 dispersion. The slab is Ni48Si24, with its lowest 32 atoms held, in a cell of 1.05 nm² by 27.5 Å, with a dipole correction. Its k-mesh is 2×2 shifted for structures and 3×3 for energies, which are extrapolated from a Gaussian smearing of 0.2 eV. Each energy had a search for lower electronic states. rev-vdW-DF2's also tested for a magnet, and the other methods have spin only where it found one. In a bond or a structure the slab's atoms are marked (s) and the layer's (l), and z is from the slab's highest atom under the layer alone. Atoms count as bonded within 1.22 times the sum of their covalent radii plus 0.1 Å, and hollows of different stacking aren't told apart. The layer serves as the surface. Its atoms stay near their places in the lowest arrangement found in which all touch the slab, and none of the slab's moves by over about 1.8 Å. Each energy is taken against that layer alone. Whatever the equation names is added to the whole layer. Whether such a layer would form, or last at a process's temperature, isn't tested here.", "the_layer_alone_in_rev-vdW-DF2": {"copies_by_their_bonds": {"Ni to 1 Ni": 8, "Ni to 3 Ni and 2 Si": 4, "Ni to 3 Ni": 4, "Ni to 1 Ni and 1 Si": 4, "Ni to 4 Ni and 1 Si": 4}, "contacts_of_bonding_length_between_copies": {"Ni–Ni": 72}}, "known_errors": ["Against 9 binding energies of H, O and small molecules on Ru, Rh and Ir, derived from measurements, the mean absolute error was 0.33 eV (29% of the mean size) in rev-vdW-DF2, 0.49 (43%) in r²SCAN+rVV10, 0.33 (29%) in optB88-vdW and 0.29 (25%) in RPBE. In rev-vdW-DF2, all of them were too strong. RPBE's error is mostly that of NH₃ and two alkanes, which it binds too weakly or not at all. In rev-vdW-DF2, 7 differences between them of over 0.2 eV (0.61 on average) were 25% off, and 100% had the right sign. So rev-vdW-DF2 missed our pass mark (0.2 eV and 25%, with differences under 50% off and 85% right in sign). Trends between faces are barely tested. No measured case had a halogen, a precursor or a large ligand, or was on Mo or a compound.", "That check is of clean faces. Among spectators only two values were checked, water's binding among O on Ru and CO's barrier to burning among O on Rh (with 0.44 of a layer, against the measured 0.5), and the mean absolute error was 0.18 eV (20% of the mean size) in rev-vdW-DF2, 0.33 (37%) in r²SCAN+rVV10, 0.18 (21%) in optB88-vdW and 0.27 (30%) in RPBE. These are too few for a pass.", "A lower arrangement may exist. A fragment that is no step's reactant has seldom had such a start.", "Of 161 random states and tops on covered faces, a search twice as long from another seed found one lower by over 0.1 eV for 29 (18%), by 1.12 eV at most, and only a higher one for 25. It found one for 1 of the 2 that had none.", "In 14 random cases with no spin in the narrower cells, VASP's r²SCAN+rVV10 gave the saddles' heights over their two ends within 0.008 eV of this program's on average (1.0% of their mean size), and 0.04 eV at worst."], "search": "The learned potential PET-MAD relaxed 32 starts. The starts brought the free molecule down onto the layer, so a lower form may lie behind a barrier. Another learned potential relaxed the lowest again, with more starts. DFT relaxed 3 of the proposed structures.", "outcome": "No minimum was found in which it and the layer both stay whole. In rev-vdW-DF2 the lowest of the starts that broke gave SiH2* + 2 H*.", "run_times": ["a search for a fragment's layers with the learned potential PET-MAD (97 atoms): 2,556 s on 16 vCPUs (AMD EPYC).", "anneals by molecular dynamics, and relaxations with a learned potential, and not DFT (96 atoms): 114 s on one shared H100.", "relaxations with a learned potential, and not DFT, 2 runs (96 to 101 atoms): 1 to 20 s each on one shared H100.", "rev-vdW-DF2 relaxation of a slab in our DFT code, 7 runs (96 to 101 atoms): 242 to 986 s each on 16 vCPUs (AMD EPYC, Intel Xeon).", "rev-vdW-DF2 single point on a slab in our DFT code, with a search for lower electronic states, 3 runs (96 atoms): 281 to 377 s each on 16 vCPUs (AMD EPYC, Intel Xeon).", "a search for a fragment's poses with the learned potential PET-MAD (101 atoms): 312 s on 16 vCPUs (Intel Xeon).", "r²SCAN+rVV10 single point on a slab in our DFT code, with a search for lower electronic states (96 atoms): 3,176 s on 16 vCPUs (Intel Xeon).", "optB88-vdW single point on a slab in our DFT code, with a search for lower electronic states (96 atoms): 814 s on 16 vCPUs (Intel Xeon).", "RPBE single point on a slab in our DFT code, with a search for lower electronic states (96 atoms): 301 s on 16 vCPUs (Intel Xeon)."]}